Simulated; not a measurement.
{"material": "TiN(001) on ZnGa₂O₄(001) (spinel structure)", "family": "metal films on ceramics with which they would react", "design": {"metal": "TiN(001)", "substrate": "ZnGa2O4(001)"}, "interface": "TiN(001) on ZnGa₂O₄(001) (spinel structure)", "metal_structure": "rock salt", "model": "A clean film on a clean face, at 0 K. It is strained to a common cell with at least six of its atoms to a layer, and never to a smaller one or a multiple of that, even where the two lattices match, so it usually meets the face at many different sites. The work of adhesion is the work to part them, or twice the metal's surface energy if that is less. The contact angle follows from it by the Young–Dupré equation.", "method": "r²SCAN+rVV10 with PAW at 450 eV, in the DFT code. The learned potential PET-MAD searched for the face's reconstruction and the film's placing, and DFT relaxed the lowest that it found, with the ceramic's lower half held and the film's outer layers rigid. There is no dipole correction. Each material's crystal and surface energy, and an insulator's band edges, were calculated once beforehand, and aren't among this design's timed runs.", "check_against_measurements": {"summary": "This method failed its check. On 45 pairs that would react, changes in the work of adhesion were 1.3 J/m² from those of liquid drops, mostly read at second hand, where 0.45 was allowed and predicting none gives 0.94. Under half of the large changes had the right sign. The drops' works were divided by 0.78, for temperature. A real drop lies on the products of its reaction, while this film lies on the unreacted crystal. The angle was not scored, and the height and any barrier are unchecked.", "properties": {}}, "warnings": ["This face is polar, so half of its outermost plane was moved to the slab's other side. A real one may be compensated otherwise.", "A barrier below about 1 eV may be no barrier at all, since r²SCAN's Fermi level stops near its own conduction edge, which lies up to 0.8 eV below HSE06's.", "The film is perfectly ordered, and none of its elements is let gather at a face. Its contact angle is only formal."], "caution": "Some of these results are doubtful; see the notes after them.", "work_of_adhesion_J_per_m2": 2.3, "work_to_part_J_per_m2": 2.3, "work_to_part_before_sides_relax_J_per_m2": 2.65, "work_to_part_by_PET_MAD_J_per_m2": 1.86, "given_back_as_sides_relax_J_per_m2": {"film": 0.15, "ceramic": 0.2}, "contact_angle_degrees": 73, "metal_surface_energy_J_per_m2": 1.78, "ceramic_surface_energy_mean_of_both_faces_J_per_m2": 1.59, "first_layer_above_highest_ceramic_atom_angstrom": 1.98, "first_layer_to_nearest_ceramic_atom": {"N–Zn": {"least_angstrom": 1.99, "mean_angstrom": 3.46, "film_atoms": 8, "film_atoms_near_the_least": 1, "near_means_within_angstrom": 0.35}, "N–O": {"least_angstrom": 2.8, "mean_angstrom": 2.91, "film_atoms": 8, "film_atoms_near_the_least": 8, "near_means_within_angstrom": 0.35}, "N–Ga": {"least_angstrom": 2.09, "mean_angstrom": 2.86, "film_atoms": 8, "film_atoms_near_the_least": 4, "near_means_within_angstrom": 0.35}, "Ti–Zn": {"least_angstrom": 2.77, "mean_angstrom": 3.47, "film_atoms": 8, "film_atoms_near_the_least": 2, "near_means_within_angstrom": 0.35}, "Ti–O": {"least_angstrom": 2.15, "mean_angstrom": 2.23, "film_atoms": 8, "film_atoms_near_the_least": 8, "near_means_within_angstrom": 0.35}, "Ti–Ga": {"least_angstrom": 3.01, "mean_angstrom": 3.04, "film_atoms": 8, "film_atoms_near_the_least": 8, "near_means_within_angstrom": 0.35}}, "in_the_top_angstrom_of_a_cell_of_the_bare_face": "1 Zn, 8 O and 4 Ga", "area_angstrom2": 69.0, "film_principal_strains": [-0.017, -0.017], "angle_as_laid_between_film_shortest_in_plane_bond_and_face_shortest_repeat_degrees": 0.0, "k_mesh": [3, 3, 1], "electron_barrier_with_HSE06_edges_eV": -0.19, "ceramic_HSE06_gap_on_its_mesh_eV": 4.47, "barrier_range_over_the_middle_atoms_eV": 0.73, "barrier_definition": "The bulk's HSE06 conduction edge, lined up on the electrostatic potential at the slab's middle atoms, less the slab's r²SCAN+rVV10 Fermi level. The range is the span of those atoms' line-ups. That span is between single sites of a thin, relaxed slab, and isn't the mean's error. In 173 test designs the innermost atoms alone moved the mean by at most about 0.25 eV.", "bulk_HSE06_and_r2SCAN_edges_seconds_on_16_CPUs": 36, "structure_relaxed_by_PET_MAD": {"cell_angstrom": [[5.874, 5.874, 0.0], [-5.874, 5.874, 0.0], [0.0, 0.0, 26.275]], "elements": ["Zn", "O", "O", "O", "O", "Ga", "Ga", "Ga", "Ga", "O", "O", "O", "O", "Zn", "Zn", "O", "O", "O", "O", "Ga", "Ga", "Ga", "Ga", "O", "O", "O", "O", "Zn", "Zn", "O", "O", "O", "O", "Ga", "Ga", "Ga", "Ga", "O", "O", "O", "O", "Zn", "Zn", "O", "O", "O", "O", "Ga", "Ga", "Ga", "Ga", "O", "O", "O", "O", "Zn", "Ti", "Ti", "Ti", "Ti", "Ti", "Ti", "Ti", "Ti", "N", "N", "N", "N", "N", "N", "N", "N", "Ti", "Ti", "Ti", "Ti", "Ti", "Ti", "Ti", "Ti", "N", "N", "N", "N", "N", "N", "N", "N", "Ti", "Ti", "Ti", "Ti", "Ti", "Ti", "Ti", "Ti", "N", "N", "N", "N", "N", "N", "N", "N", "Ti", "Ti", "Ti", "Ti", "Ti", "Ti", "Ti", "Ti", "N", "N", "N", "N", "N", "N", "N", "N"], "positions_angstrom": [[2.903, 7.26, 5.5], [-0.075, 11.529, 5.812], [0.06, 5.662, 5.837], [0.049, 8.982, 5.816], [-0.064, 3.116, 5.792], [-1.425, 10.181, 5.978], [-1.386, 4.456, 6.042], [1.412, 4.307, 5.982], [1.374, 10.328, 6.044], [2.925, 5.505, 5.52], [-2.939, 5.584, 6.001], [2.936, 3.104, 6.032], [-2.947, 3.091, 5.965], [-0.017, 7.323, 6.826], [-0.024, 1.449, 6.78], [1.624, 4.416, 7.949], [-4.261, 4.379, 7.982], [4.241, 4.427, 7.955], [-1.622, 4.367, 7.987], [-2.932, 8.774, 7.93], [2.927, 8.798, 8.084], [-2.933, 5.865, 7.937], [2.926, 5.813, 8.22], [-1.61, 7.318, 8.068], [4.234, 7.297, 8.084], [-4.289, 7.318, 7.998], [1.628, 7.296, 8.074], [-0.0, 10.279, 9.057], [-0.0, 4.405, 9.057], [-2.96, 8.648, 9.986], [2.922, 8.608, 10.034], [-2.961, 6.037, 10.126], [2.922, 5.997, 10.132], [1.418, 1.488, 9.945], [1.451, 7.323, 10.133], [-1.456, 7.366, 10.007], [4.393, 7.323, 10.132], [-0.002, 8.675, 10.21], [-0.018, 2.797, 10.205], [-0.014, 6.024, 10.21], [-0.01, 0.154, 10.207], [2.922, 4.325, 11.2], [-2.951, 4.262, 11.117], [-1.318, 7.356, 12.163], [-1.317, 1.515, 12.185], [1.278, 1.483, 12.201], [1.284, 7.386, 12.191], [0.044, 5.875, 12.171], [5.803, 5.88, 12.17], [0.008, 8.871, 12.164], [-0.031, 2.992, 12.159], [1.293, 4.4, 12.296], [1.324, 10.351, 12.289], [-1.322, 10.277, 12.292], [-1.352, 4.474, 12.285], [-2.958, 6.388, 12.358], [1.494, 4.445, 14.435], [1.446, 1.543, 14.498], [-1.484, 7.416, 14.504], [-1.508, 4.428, 14.447], [-1.541, 1.505, 14.393], [4.343, 4.444, 14.432], [-4.401, 4.429, 14.449], [1.504, 7.378, 14.395], [2.92, 2.972, 14.382], [-2.953, 5.926, 14.346], [-0.014, 5.92, 14.338], [-0.026, 2.975, 14.339], [-0.023, 0.045, 14.343], [-0.01, 8.848, 14.335], [-2.954, 2.98, 14.366], [2.92, 5.909, 14.36], [2.917, 5.914, 16.533], [2.916, 2.981, 16.539], [-0.012, 8.855, 16.529], [-0.016, 5.914, 16.524], [-0.026, 2.981, 16.53], [-0.023, 0.04, 16.526], [-2.957, 5.916, 16.532], [-2.957, 2.98, 16.531], [1.448, 4.446, 16.526], [1.445, 1.51, 16.539], [-1.481, 7.384, 16.54], [-1.486, 4.449, 16.527], [-1.487, 1.508, 16.501], [4.39, 4.446, 16.524], [-4.423, 4.449, 16.529], [1.452, 7.382, 16.502], [1.451, 4.448, 18.662], [1.451, 1.511, 18.662], [-1.486, 7.385, 18.662], [-1.486, 4.448, 18.662], [-1.486, 1.511, 18.662], [4.387, 4.448, 18.662], [-4.423, 4.448, 18.662], [1.451, 7.385, 18.662], [2.919, 2.98, 18.662], [-2.955, 5.916, 18.662], [-0.018, 5.916, 18.662], [-0.018, 2.98, 18.662], [-0.018, 0.043, 18.662], [-0.018, 8.853, 18.662], [-2.955, 2.98, 18.662], [2.919, 5.916, 18.662], [2.919, 5.916, 20.774], [2.919, 2.98, 20.774], [-0.018, 8.853, 20.774], [-0.018, 5.916, 20.774], [-0.018, 2.98, 20.774], [-0.018, 0.043, 20.774], [-2.955, 5.916, 20.774], [-2.955, 2.98, 20.774], [1.451, 4.448, 20.774], [1.451, 1.511, 20.774], [-1.486, 7.385, 20.774], [-1.486, 4.448, 20.774], [-1.486, 1.511, 20.774], [4.387, 4.448, 20.774], [-4.423, 4.448, 20.774], [1.451, 7.385, 20.774]]}, "structure_relaxed_by_DFT": {"cell_angstrom": [[5.874, 5.874, 0.0], [-5.874, 5.874, 0.0], [0.0, 0.0, 26.275]], "elements": ["Zn", "O", "O", "O", "O", "Ga", "Ga", "Ga", "Ga", "O", "O", "O", "O", "Zn", "Zn", "O", "O", "O", "O", "Ga", "Ga", "Ga", "Ga", "O", "O", "O", "O", "Zn", "Zn", "O", "O", "O", "O", "Ga", "Ga", "Ga", "Ga", "O", "O", "O", "O", "Zn", "Zn", "O", "O", "O", "O", "Ga", "Ga", "Ga", "Ga", "O", "O", "O", "O", "Zn", "Ti", "Ti", "Ti", "Ti", "Ti", "Ti", "Ti", "Ti", "N", "N", "N", "N", "N", "N", "N", "N", "Ti", "Ti", "Ti", "Ti", "Ti", "Ti", "Ti", "Ti", "N", "N", "N", "N", "N", "N", "N", "N", "Ti", "Ti", "Ti", "Ti", "Ti", "Ti", "Ti", "Ti", "N", "N", "N", "N", "N", "N", "N", "N", "Ti", "Ti", "Ti", "Ti", "Ti", "Ti", "Ti", "Ti", "N", "N", "N", "N", "N", "N", "N", "N"], "positions_angstrom": [[2.903, 7.26, 5.5], [-0.075, 11.529, 5.812], [0.06, 5.662, 5.837], [0.049, 8.982, 5.816], [-0.064, 3.116, 5.792], [-1.425, 10.181, 5.978], [-1.386, 4.456, 6.042], [1.412, 4.307, 5.982], [1.374, 10.328, 6.044], [2.925, 5.505, 5.52], [-2.939, 5.584, 6.001], [2.936, 3.104, 6.032], [-2.947, 3.091, 5.965], [-0.017, 7.323, 6.826], [-0.024, 1.449, 6.78], [1.624, 4.416, 7.949], [-4.261, 4.379, 7.982], [4.241, 4.427, 7.955], [-1.622, 4.367, 7.987], [-2.932, 8.774, 7.93], [2.927, 8.798, 8.084], [-2.933, 5.865, 7.937], [2.926, 5.813, 8.22], [-1.61, 7.318, 8.068], [4.234, 7.297, 8.084], [-4.289, 7.318, 7.998], [1.628, 7.296, 8.074], [0.0, 10.279, 9.057], [0.0, 4.405, 9.057], [-2.957, 8.651, 9.954], [2.922, 8.598, 10.008], [-2.956, 6.023, 10.069], [2.923, 5.992, 10.11], [1.415, 1.488, 9.973], [1.451, 7.317, 10.159], [-1.449, 7.365, 10.022], [4.397, 7.318, 10.155], [0.006, 8.675, 10.176], [-0.027, 2.798, 10.171], [-0.006, 6.021, 10.178], [-0.016, 0.15, 10.173], [2.922, 4.321, 11.197], [-2.95, 4.25, 11.089], [-1.331, 7.356, 12.08], [-1.313, 1.513, 12.133], [1.297, 1.484, 12.093], [1.283, 7.386, 12.139], [0.037, 5.871, 12.174], [5.81, 5.876, 12.171], [0.012, 8.878, 12.161], [-0.033, 3.0, 12.156], [1.29, 4.405, 12.236], [1.339, 10.354, 12.221], [-1.316, 10.28, 12.233], [-1.364, 4.477, 12.219], [-2.957, 6.373, 12.358], [1.525, 4.459, 14.375], [1.45, 1.567, 14.446], [-1.483, 7.44, 14.45], [-1.518, 4.405, 14.397], [-1.569, 1.499, 14.338], [4.318, 4.46, 14.374], [-4.386, 4.407, 14.398], [1.538, 7.373, 14.339], [2.921, 2.972, 14.322], [-2.952, 5.926, 14.295], [-0.022, 5.923, 14.264], [-0.023, 2.978, 14.254], [-0.01, 0.049, 14.265], [-0.008, 8.851, 14.253], [-2.952, 2.985, 14.306], [2.921, 5.91, 14.292], [2.921, 5.918, 16.453], [2.921, 2.98, 16.457], [-0.008, 8.858, 16.437], [-0.021, 5.916, 16.45], [-0.023, 2.985, 16.437], [-0.01, 0.042, 16.45], [-2.952, 5.918, 16.434], [-2.953, 2.991, 16.452], [1.446, 4.453, 16.462], [1.448, 1.514, 16.479], [-1.479, 7.388, 16.48], [-1.482, 4.454, 16.468], [-1.48, 1.511, 16.442], [4.396, 4.452, 16.461], [-4.422, 4.454, 16.469], [1.449, 7.384, 16.442], [1.453, 4.451, 18.594], [1.453, 1.514, 18.594], [-1.484, 7.388, 18.594], [-1.484, 4.451, 18.594], [-1.484, 1.514, 18.594], [4.39, 4.451, 18.594], [-4.421, 4.451, 18.594], [1.453, 7.388, 18.594], [2.921, 2.983, 18.594], [-2.952, 5.92, 18.594], [-0.016, 5.92, 18.594], [-0.016, 2.983, 18.594], [-0.016, 0.046, 18.594], [-0.016, 8.856, 18.594], [-2.952, 2.983, 18.594], [2.921, 5.92, 18.594], [2.921, 5.92, 20.707], [2.921, 2.983, 20.707], [-0.016, 8.856, 20.707], [-0.016, 5.92, 20.707], [-0.016, 2.983, 20.707], [-0.016, 0.046, 20.707], [-2.952, 5.92, 20.707], [-2.952, 2.983, 20.707], [1.453, 4.451, 20.707], [1.453, 1.514, 20.707], [-1.484, 7.388, 20.707], [-1.484, 4.451, 20.707], [-1.484, 1.514, 20.707], [4.39, 4.451, 20.707], [-4.421, 4.451, 20.707], [1.453, 7.388, 20.707]]}, "notes_on_the_results": {"known_limit": "The size of a negative barrier is unsure. Such a value says only that this method finds no barrier, with r²SCAN+rVV10's Fermi level above even HSE06's bulk conduction edge. Electrons can then enter the ceramic and bend its bands over 1 to 3 nm, so the value depends on the depth at which it's read, which here is the middle of a thin slab. On TiO₂ and titanates, and less so on NaTaO₃ and WO₃, a negative value may come more from the line-up than from bending, as it depends on which atoms place the edge. Which atoms place the edge correctly wasn't established.", "warnings": ["By PET-MAD's energies of known phases, these two would react, by 0.06 eV an atom. This is their contact before any new phase has grown."]}, "run_times": ["search of a film's placings with PET-MAD (120 atoms): 108 s on 16 vCPUs (AMD EPYC).", "r²SCAN+rVV10 relaxation of a slab, 5 runs (56 to 120 atoms): 37 to 835 s each on 16 vCPUs (AMD EPYC, Intel Xeon).", "r²SCAN+rVV10 levels of a slab (120 atoms): 69 s on 16 vCPUs (AMD EPYC)."]}